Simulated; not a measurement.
{"formula": "CaMg2Pd", "space_group": "Cmcm", "property": "Bader charges", "method": {"name": "r²SCAN, with Bader's analysis of the density", "program": "our DFT code", "known_error": "In our tests on over 100 crystals, our DFT code's and VASP's mean charges of an element differed by 0.01 e in the median, and by about 0.3 e at most, in perchlorates, where our DFT code's match a calculation with all the electrons."}, "notes": ["A Bader charge is not an oxidation state: in a salt it's usually smaller, and in an alloy it also counts how the atoms share the space.", "Our own script averages the atoms' charges, and gives any maximum of the density on a bond between two like atoms of a non-metal or metalloid to those atoms.", "Electrons between the atoms, as in an electride, count as an atom's unless the density has a maximum there."], "values": {"mean_charges_e": {"Ca": 1.32, "Mg": 0.95, "Pd": -3.23}, "mean_basin_volumes_Å3": {"Ca": 16.0, "Mg": 14.4, "Pd": 47.3}}, "structure": {"cell": {"a": 4.258, "b": 10.631, "c": 8.154}, "sites": [["Ca", "4c", 0, 0.0572, 0.25], ["Mg", "8f", 0, 0.3434, 0.0579], ["Pd", "4c", 0, 0.7701, 0.25]], "relaxed_in": "r²SCAN", "starting_structure": "a calculated one, made by putting other elements into a structure from the Materials Project or the Crystallography Open Database and relaxing it with the learned potential PET-OMat"}, "ground_state": {"method": "r²SCAN", "program": "our DFT code", "energy_above_hull_meV_per_atom": 0, "magnetic_order": "none"}, "run_times": {"this_property": ["Our DFT code, r²SCAN single point with Bader charges (8 atoms, 480 k-points): 20 s on 4 vCPUs (AMD EPYC)."]}}